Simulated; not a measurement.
{"formula": "ScRhIrSi2", "space_group": "I-4m2", "property": "orbital make-up of the electronic states", "method": {"name": "r²SCAN, with Löwdin's projections of the states", "program": "our DFT code", "known_error": "In our tests on 61 crystals, our DFT code and VASP agreed within 0.05 eV on a centre and 1 point on a share nine times in ten, but another choice of orbitals often changes a share by 10 to 60% of itself, and typically moves a centre by 0.1 eV, or by 0.3 for an early metal's d and 0.7 for a metal's p."}, "notes": ["Our DFT code projects the states on free atoms' orbitals, made orthogonal by Löwdin's method, and our own script averages over energy, so counts and shares are approximate.", "A shell's centre is the mean energy of the middle 80% of its filled states, over all its element's atoms, and its marks are the means around their 10% and 90% points. Its count includes its share of the bonds, so a formally empty shell has one too.", "Energies are from the Fermi level, and states are counted down to −12 eV, or −17 for Sc 3d and Si 3p. A shell may have gaps between its marks, so its centre is a mean and needn't be a level. Weight in a distant band can pull a mark far out, and the centre too.", "Densities of states are of both spins, and are converged to about 5%, except beside narrow peaks and in dips. Those at the Fermi level are averaged over about 0.1 eV, so beside a steep edge they take in its tail.", "The rest of the states lies in shells that aren't named, such as most elements' outer s, or in no orbital, as between the atoms. Most metals' empty p shells aren't projected on, so their neighbours' counts and shares take in part of that weight.", "The d shell of Sc is wide enough to take in part of the neighbours' states, so its weight in the filled states and at the Fermi level can be too high.", "These states are calculated without spin–orbit coupling, which would split Ir 5d."], "values": {"filled_shells": {"Sc 3d": {"electrons_per_atom": 1.8, "centre_eV": -2.33, "lower_mark_eV": -6.7, "upper_mark_eV": -0.3}, "Rh 4d": {"electrons_per_atom": 8.4, "centre_eV": -3.59, "lower_mark_eV": -6.2, "upper_mark_eV": -1.7}, "Ir 5d": {"electrons_per_atom": 8.1, "centre_eV": -3.83, "lower_mark_eV": -6.4, "upper_mark_eV": -1.6}, "Si 3p": {"electrons_per_atom": 2.9, "centre_eV": -4.52, "lower_mark_eV": -7.5, "upper_mark_eV": -1.4}}, "states_at_the_fermi_level_per_eV_per_atom": 0.4, "mean_states_per_eV_per_atom_in_ranges_from_the_fermi_level": {"−1.5 to 0 eV": 0.42, "−0.3 to 0 eV": 0.38, "0 to 0.3 eV": 0.32, "0 to 1.5 eV": 0.53}, "shares_at_the_fermi_level_percent": {"Sc 3d": 38, "Si 3p": 20, "Ir 5d": 16, "Rh 4d": 15, "the rest": 11}, "states_at_the_fermi_level_per_eV_per_atom_of_its_element": {"Sc 3d": 0.76, "Rh 4d": 0.3, "Ir 5d": 0.31, "Si 3p": 0.19}}, "structure": {"cell": {"a": 3.987, "c": 9.75}, "sites": [["Sc", "2a", 0, 0, 0], ["Rh", "2c", 0, 0.5, 0.25], ["Ir", "2d", 0, 0.5, 0.75], ["Si", "4e", 0, 0, 0.3803]], "relaxed_in": "r²SCAN", "starting_structure": "a calculated one from the Open Quantum Materials Database"}, "ground_state": {"method": "r²SCAN", "program": "our DFT code", "energy_above_hull_meV_per_atom": 0, "magnetic_order": "none"}, "notes_on_the_results": {"notes": ["Within 1.5 eV of the Fermi level the density of states, per eV and atom and averaged over about 0.1 eV, is highest (0.83) at +1.25 eV. Within 1.5 eV of the Fermi level it is lowest (0.30) at +0.20 eV."]}, "run_times": {"this_property": ["Our DFT code, r²SCAN single point with density of states (5 atoms, 10×10×10 k-mesh, 18×18×18 k-mesh for the density of states): 46 s on 4 vCPUs (AMD EPYC)."]}}